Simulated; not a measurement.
{"title": "A matched pair for the selective deposition of HfO₂: Hf(OtBu)₄, with aniline as the inhibitor, on Ru(0001) and on HfO₂", "precursor": "Hf(OtBu)₄ [tetrakis(tert-butoxo)hafnium]", "inhibitor": "aniline", "co-reactant": "H₂O [water]", "series": ["Selective deposition: each precursor, after aniline, on two surfaces. The first is bare Ru(0001), and the second is amorphous HfO₂ with 6.7 OH per nm²", "Selective deposition: Hf(OtBu)₄ [tetrakis(tert-butoxo)hafnium], after each inhibitor, on two surfaces. The first is bare Ru(0001), and the second is amorphous HfO₂ with 6.7 OH per nm²"], "method": "Plane-wave PAW DFT, on periodic slabs. Learned potentials quenched any glass and proposed the poses and paths, and r²SCAN+rVV10 refined the lowest, so it gives the structures, bond lengths and charges. The other functionals' energies are single points on those structures, with hybrids only where the slab has a gap. A lower pose or path may exist, and only a few sorts of first reaction were searched. On a layer those were up to three sorts at what is left of the surface, and one attack on the inhibitor.", "known_errors": "Such calculations failed our test of whether they predict a measured selectivity. A kinetic rule, which we fixed beforehand, turned their energies into a call of growth on one surface, on the other, or with no selectivity. It was right for 22 of 50 published cases (44%), where always saying “no selectivity” is right for 25. Of the 25 selective cases it got 6 and had 3 backwards, and it called 9 of the other 25 selective. Where all the functionals agreed it was right for 19 of 38. On 24 further cases it got 11, as does that same guess. This tests the slabs, the energies and that rule together, and says nothing of any one energy's accuracy. The simpler comparisons of rates that are given here weren't tested themselves, and neither they nor the methods' agreement should be read as a forecast of whether or where a film grows. Each surface is one small, ideal patch, which is taken to stay as it is. A rate is that of the most reactive site that was found, however scarce, so a face with few such sites can seem as reactive as one with many. Steps, grain boundaries, dirt, later reactions, the precursor's decomposition in the gas and the growth of nuclei are left out, so a ratio of first steps' rates isn't a film's selectivity. This method's transition states missed our check against measurements: r²SCAN+rVV10 put 18 of 19, mostly of small molecules on silicon and metals, lower against the gas than experiments do, and was off by 0.38 eV on average (76% of their mean size, or 3.7 decades in a rate at 250 °C), and rev-vdW-DF2 by 0.30 eV (59%). A second check judged r²SCAN+rVV10's mean errors by pass marks that we fixed beforehand. Its measurements are mostly of small molecules, and its desorptions mostly of weakly bound ones, near 200 K. The 55 free-energy barriers to desorption from metals were 22% off, mostly too high, which passes, but is no better than guessing one value for all (rev-vdW-DF2 was 30% off, mostly too low, and misses). Without Au and Ag r²SCAN+rVV10's error is 32%, which would miss. The 31 on bare oxides and graphite were 18% off, which passes (rev-vdW-DF2 was 29% off, and misses). The 20 prefactors of desorption were 1.5 decades off, mostly too high, which only just passes, but is no better than guessing one value for all. The 16 free-energy barriers to a first reaction on metals were 26% off, mostly too low, which misses (rev-vdW-DF2 was 26% off, mostly too low, and misses). The 14 free-energy barriers to a layer's decomposition on metals were 51% off, mostly too high, which misses, and is no better than guessing one value for all (rev-vdW-DF2 was 50% off, and misses). The worst was four times too high, in a perfect layer that left its fragments no free site, and 3 more layers gave no value. The 10 chances that a precursor reacts at a collision were 4.2 decades off, too high in 8, which misses, and is no better than guessing one value for all (rev-vdW-DF2 was 4.0 decades off, too high in 8, and misses). About half of those references are our estimates from the dose that saturates a face, whereas the calculation is for its best site. The 12 chances that H₂ or CH₄ reacts at a collision with a metal were 1.6 decades off, too high in 12, which passes (rev-vdW-DF2 was 1.0 decades off, too high in 10, and passes). The 43 full layers' densities were 27% off, which misses. On metals the outcome was right for 42 of 43 molecules that react on heating, and 18 of 27 that leave whole, which misses. Another 5 of its slowest cases hadn't ended. No rate was checked for a precursor of Mo, Ru or Hf, on a native oxide, or for any precursor on a layer.", "definitions": "Energies are electronic ones, in eV, with no zero-point term. A binding energy, a top and a reaction energy count from the surface and the molecule apart, and are negative where they lie lower. A reaction's top is its highest saddle, or what stands in for one, and its products may lie higher still. Its barrier is that top above the whole molecule's bound state, as it's given. No barrier was searched between that state and the gas or a path's start, so the desorption barrier is taken as the binding's size. A reaction's values are those of the site where its path was followed, and its product may lie lower at another. A table of the fastest reaction's rates takes each method's own fastest at each temperature. But on a layer each reaction's way in from the gas was followed too, and gives the top where it's the harder step. A layer's loss counts from the intact layer, with any co-reactant apart. It's that of one of the better-held molecules, so a weaker one may go sooner, and the last ones later. A method that has no value for it is given r²SCAN+rVV10's in the fates. Those and the uptakes are a freshly dosed layer's, before any co-reactant. A star marks what is bound to the surface, and ·H a molecule or ligand that has taken up a hydrogen.", "rates": {"about": "Rates are by transition-state theory, from each named method's energies on r²SCAN+rVV10's structures, with a value for each temperature. The spread is the range of the methods' logarithms. rev-vdW-DF2 and optB88-vdW are close kin, so their agreement shows little. Gases are ideal, with their translation, rigid rotation, symmetry number and spin. Calculated vibrations are r²SCAN+rVV10's harmonic ones, of the whole molecule and of the surface's light atoms that it engages. A small imaginary one counts as real, and any under 50 cm⁻¹ is raised to that. Estimated vibrations come from a rule of ours, which turns a gas's rigid motions into soft vibrations and is fitted to calculated ones, so their prefactors are only typical ones. On 919 calculated states, most of them outside that fit, it misses the free energy's thermal part by 12% on average (about 13-fold in a rate at 280 °C), and by far more with bulky ligands, so it's shifted to match a like calculated state where there is one. For a bulky precursor that is bonded or reacting on an insulator's layer, that shift instead comes from fits of ours to how tightly its structure is held, made on about 4,000 calculated states. With each face left out in turn, they miss those states' thermal part by 5% on average (about threefold in a rate at 250 °C). They're less sure in the most crowded states, and at a top that is no saddle. On a conductor's layer the same fits are used, and are less sure, since they were made on insulators. They're corrected there by half of their mean miss on the clean face, for that precursor or else for others. Every site is taken to cover 0.2 nm², to match the calculated one, to ignore its neighbours and to trap each molecule that strikes it while it's empty. Desorption follows from that by detailed balance. “At once” marks a constant over kT/h, about 10¹³ s⁻¹, where this theory fails and no spread is given. A reaction's rate is how fast an unreacted site is converted for good, if that were its only reaction. A product can fall back until its by-product leaves, or until a further step uses it up, which is assumed to take a second. Only the time that a site spends unreacted is counted, so a rate can exceed that step's. A layer's group that leaves as a molecule counts as lost only once it's in the gas. An H atom that splits off an arriving molecule on a metal is assumed not to return. The rate includes the wait for a molecule, so it can't exceed the collisions, and methods that all reach that limit may still differ on the barrier. Tunnelling, other conformers and a weakly bound molecule's free gliding are left out, so the spread isn't the whole error. These are single steps on an ideal face, and not rates of growth.", "celsius": [150, 250, 350], "pressures_Pa": {"inhibitor": 100, "co-reactant": 100}}, "surfaces": {"Ru(0001)": {"is": "bare Ru(0001)", "work_function_eV": {"r²SCAN+rVV10": 5.14}}, "HfO₂": {"is": "amorphous HfO₂ with 6.7 OH per nm²", "note": "This is one patch of 1.2 nm² of one glass, whose sites differ from each other and from other patches'.", "slab's_band_edges_from_the_vacuum_eV": {"r²SCAN+rVV10": {"highest_filled": -5.68, "lowest_empty": -1.39}, "HSE06-D3(BJ)": {"highest_filled": -6.37, "lowest_empty": -1.07}}}}, "precursor_on_the_clean_surfaces": {"Ru(0001)": {"whole_molecule": {"held_by": "4 bonds between its Hf and the face's Ru and 2 bonds between its O and the face's Ru", "shortest_distances_Å": {"its Hf to the face's Ru": 2.95, "its O to the face's Ru": 2.15}, "its_most_stretched_bond": "Hf–O, by 13%", "bader_charge_of_the_bound_molecule_e": -0.07, "binding_energy_eV": {"r²SCAN+rVV10": -2.9, "rev-vdW-DF2": -2.1, "optB88-vdW": -2.38, "spread": "0.80 eV (28%)"}, "vibrations": "calculated", "desorption": {"log10_prefactor_per_second_at_250_C": 22.7, "log10_rate_constant_per_second": {"r²SCAN+rVV10": [-12.5, -5.8, -1.2], "rev-vdW-DF2": [-3.0, 2.0, 5.3], "optB88-vdW": [-6.2, -0.7, 3.0], "spread": [9.5, 7.8, 6.5]}}}, "fastest_reaction_by_r²SCAN+rVV10_at_250_C": {"equation": "Hf(OtBu)₄ → C₁₆H₃₅HfO₄* + H*, by C–H scission", "sort": "scission of one of its C–H bonds", "lengths_at_its_top_Å": {"C–H, parting": 1.55}, "bader_charge_of_the_gas's_atoms_at_its_end_e": -0.62, "barrier_eV": {"r²SCAN+rVV10": 0.58, "rev-vdW-DF2": 0.55, "optB88-vdW": 0.66, "spread": "0.11 eV (19%)"}, "top_eV": {"r²SCAN+rVV10": -2.32, "rev-vdW-DF2": -1.55, "optB88-vdW": -1.72, "spread": "0.77 eV (33%)"}, "reaction_energy_eV": {"r²SCAN+rVV10": -3.14, "rev-vdW-DF2": -2.28, "optB88-vdW": -2.42, "spread": "0.86 eV (27%)"}, "vibrations": "calculated and estimated", "log10_prefactor_per_second_at_250_C": 13.2}, "log10_rate_of_the_fastest_reaction_per_site_per_second": {"r²SCAN+rVV10": [4.1, 4.0, 4.0], "rev-vdW-DF2": [4.1, 4.0, 4.0], "optB88-vdW": [4.1, 4.0, 4.0], "spread": [0.0, 0.0, 0.0]}, "other_reactions": [{"equation": "Hf(OtBu)₄ → Hf(OtBu)₃* + OtBu*", "doubts": ["Some of these results are doubtful; see the notes after them."], "r²SCAN+rVV10": {"reaction_energy_eV": -3.35}, "notes_on_the_results": {"doubts": ["Another proposed path, which might be lower, came to nothing in DFT.", "Its saddle is very loose, or another motion's.", "On its path the molecule comes near its periodic image, so the values include that contact.", "Its reaction energy is that of a lower form of the product, to which no way was calculated."]}}]}, "HfO₂": {"cell": "2.39 nm², 210 atoms before the gas, 1×1 k-points and 540 eV", "whole_molecule": {"held_by": "2 bonds between its Hf and the face's O, 1 bond between its O and the face's Hf and 3 hydrogen bonds between its O and the face's H", "shortest_distances_Å": {"its Hf to the face's O": 2.16, "its O to the face's Hf": 2.27, "its O to the face's H": 1.61}, "its_most_stretched_bond": "Hf–O, by 17%", "bader_charge_of_the_bound_molecule_e": 0.02, "binding_energy_eV": {"r²SCAN+rVV10": -2.5, "rev-vdW-DF2": -1.85, "optB88-vdW": -2.44, "HSE06-D3(BJ)": -2.52, "ωB97M-V": -2.71, "spread": "0.86 eV (34%)"}, "vibrations": "calculated", "desorption": {"log10_prefactor_per_second_at_250_C": 25.4, "log10_rate_constant_per_second": {"r²SCAN+rVV10": [-3.1, 6.1], "rev-vdW-DF2": [4.8, 8.7, 11.4], "optB88-vdW": [3.0, 6.5], "HSE06-D3(BJ)": [-3.2, 6.0], "ωB97M-V": [-5.5, 0.4, 4.4]}}}, "fastest_reaction_by_r²SCAN+rVV10_at_250_C": {"equation": "O–H* + Hf(OtBu)₄ → O–Hf(OtBu)₃* + tBuOH", "sort": "exchange of its OtBu with the face's O–H", "lengths_at_its_top_Å": {"O–H, parting": 1.21, "H–O, forming": 1.22, "Hf–O, forming": 2.18}, "barrier_eV": {"r²SCAN+rVV10": 0.43, "rev-vdW-DF2": 0.34, "optB88-vdW": 0.39, "HSE06-D3(BJ)": 0.38, "ωB97M-V": 0.58, "spread": "0.24 eV (56%)"}, "top_eV": {"r²SCAN+rVV10": -2.08, "optB88-vdW": -2.05, "HSE06-D3(BJ)": -2.13, "ωB97M-V": -2.12}, "reaction_energy_with_the_by_product_in_the_gas_eV": {"r²SCAN+rVV10": -1.41, "rev-vdW-DF2": -1.07, "optB88-vdW": -1.36, "HSE06-D3(BJ)": -1.52, "ωB97M-V": -1.38, "spread": "0.45 eV (32%)"}, "desorption_barrier_of_the_by_product_eV": {"r²SCAN+rVV10": 0.82, "rev-vdW-DF2": 0.6, "optB88-vdW": 0.87, "HSE06-D3(BJ)": 0.81, "ωB97M-V": 0.93, "spread": "0.33 eV (40%)"}, "vibrations": "calculated", "log10_prefactor_per_second_at_250_C": 13.3, "notes_on_the_results": {"doubts": ["A neighbouring proton served, and at the path's end its group hasn't got the reacting group's own in return."]}}, "log10_rate_of_the_fastest_reaction_per_site_per_second": {"r²SCAN+rVV10": [4.1, 4.0, 4.0], "rev-vdW-DF2": [4.1, 4.0, 3.7], "optB88-vdW": [4.1, 4.0, 4.0], "HSE06-D3(BJ)": [4.1, 4.0, 4.0], "ωB97M-V": [4.1, 4.0, 4.0], "spread": [0.0, 0.0, 0.3]}, "other_reactions": [{"equation": "Hf(OtBu)₄ → Hf(OtBu)₃* + OtBu*", "doubts": ["Its top is the highest structure on the lowest way through all that DFT's search calculated, and may be no true saddle.", "Some of these results are doubtful; see the notes after them."], "r²SCAN+rVV10": {"reaction_energy_eV": -1.97}, "notes_on_the_results": {"doubts": ["At 250 °C its product mostly falls back.", "Its reaction energy is that of a lower form of the product, to which no way was calculated."]}}]}}, "inhibitor_on_the_clean_surfaces": {"Ru(0001)": {"cell": "1.01 nm², 64 atoms before the gas, 3×3 k-points and 510 eV", "whole_molecule": {"held_by": "3 bonds between its C and the face's Ru and 1 bond between its N and the face's Ru", "shortest_distances_Å": {"its C to the face's Ru": 2.15, "its N to the face's Ru": 2.21}, "its_most_stretched_bond": "C–C, by 4%", "bader_charge_of_the_bound_molecule_e": -0.29, "binding_energy_eV": {"r²SCAN+rVV10": -3.48, "rev-vdW-DF2": -3.03, "optB88-vdW": -2.75, "spread": "0.73 eV (21%)"}, "vibrations": "calculated", "desorption": {"log10_prefactor_per_second_at_250_C": 19.0, "log10_rate_constant_per_second": {"r²SCAN+rVV10": [-22.2, -14.3, -8.9], "rev-vdW-DF2": [-16.8, -5.3], "optB88-vdW": [-13.5, -7.2, -3.0]}}}, "fastest_reaction_by_r²SCAN+rVV10_at_250_C": {"equation": "aniline → NHPh* + H*, by N–H scission", "doubts": ["Some of these results are doubtful; see the notes after them."], "sort": "scission of its N–H bond", "lengths_at_its_top_Å": {"N–H, parting": 1.45}, "bader_charge_of_the_gas's_atoms_at_its_end_e": -1.01, "barrier_eV": {"r²SCAN+rVV10": 0.95, "rev-vdW-DF2": 0.91, "optB88-vdW": 0.94, "spread": "0.04 eV (4%)"}, "top_eV": {"r²SCAN+rVV10": -2.53, "rev-vdW-DF2": -2.12, "optB88-vdW": -1.8, "spread": "0.73 eV (29%)"}, "reaction_energy_eV": {"r²SCAN+rVV10": -3.47, "rev-vdW-DF2": -3.03, "optB88-vdW": -2.73, "spread": "0.74 eV (21%)"}, "vibrations": "calculated and estimated", "log10_prefactor_per_second_at_250_C": 13.3, "notes_on_the_results": {"doubts": ["By r²SCAN+rVV10 at 250 °C its H could return within a second, so its rate holds only if that H is carried off.", "Its reaction energy is that of a lower form of the product, to which no way was calculated."]}}, "log10_rate_of_the_fastest_reaction_per_site_per_second": {"r²SCAN+rVV10": [4.1, 5.3, 5.3], "rev-vdW-DF2": [4.6, 5.3, 5.3], "optB88-vdW": [4.2, 5.3, 5.3], "spread": [0.5, 0.0, 0.0]}, "other_reactions": [{"equation": "aniline → C₆H₆N* + H*, by C–H scission", "r²SCAN+rVV10": {"reaction_energy_eV": -3.14}}]}, "HfO₂": {"cell": "1.19 nm², 105 atoms before the gas, 1×1 k-points and 540 eV", "whole_molecule": {"held_by": "1 bond between its N and the face's Hf and 1 hydrogen bond between its H and the face's O", "shortest_distances_Å": {"its N to the face's Hf": 2.45, "its H to the face's O": 1.93}, "bader_charge_of_the_bound_molecule_e": 0.05, "binding_energy_eV": {"rev-vdW-DF2": -1.18, "optB88-vdW": -1.42, "HSE06-D3(BJ)": -1.54}, "vibrations": "calculated", "desorption": {"log10_prefactor_per_second_at_250_C": 18.3, "log10_rate_constant_per_second": {"r²SCAN+rVV10": [3.1, 6.0, 8.0], "rev-vdW-DF2": [5.7, 8.1, 9.7], "optB88-vdW": [2.8, 5.8, 7.8], "HSE06-D3(BJ)": [4.7, 6.9], "ωB97M-V": [1.9, 5.1, 7.2]}}}, "fastest_reaction_by_r²SCAN+rVV10_at_250_C": {"equation": "OH* + aniline → NHPh* + H₂O", "sort": "condensation of its N–H with the face's O–H group", "lengths_at_its_top_Å": {"N–H, parting": 1.44, "H–O, forming": 1.11, "Hf–N, forming": 2.28}, "barrier_eV": {"r²SCAN+rVV10": 1.07, "rev-vdW-DF2": 1.0, "optB88-vdW": 1.08, "HSE06-D3(BJ)": 1.08, "ωB97M-V": 1.2, "spread": "0.20 eV (19%)"}, "top_eV": {"r²SCAN+rVV10": -0.33, "rev-vdW-DF2": -0.18, "optB88-vdW": -0.34, "HSE06-D3(BJ)": -0.45, "ωB97M-V": -0.29, "spread": "0.27 eV (82%)"}, "reaction_energy_with_the_by_product_in_the_gas_eV": {"r²SCAN+rVV10": 0.28, "rev-vdW-DF2": 0.39, "optB88-vdW": 0.29, "HSE06-D3(BJ)": 0.1, "ωB97M-V": 0.25, "spread": "0.29 eV (104%)"}, "desorption_barrier_of_the_by_product_eV": {"r²SCAN+rVV10": 0.63, "rev-vdW-DF2": 0.58, "optB88-vdW": 0.65, "HSE06-D3(BJ)": 0.58, "ωB97M-V": 0.6, "spread": "0.07 eV (11%)"}, "vibrations": "calculated", "log10_prefactor_per_second_at_250_C": 13.2}, "log10_rate_of_the_fastest_reaction_per_site_per_second": {"rev-vdW-DF2": [-0.7, 0.3, 0.8], "optB88-vdW": [-1.9, 1.1], "HSE06-D3(BJ)": [-0.9, 3.2], "ωB97M-V": [1.2, 2.0]}, "other_reactions": [{"equation": "aniline → aniline*, which only swaps a proton with the face", "doubts": ["Some of these results are doubtful; see the notes after them."], "r²SCAN+rVV10": {"reaction_energy_eV": -1.37}, "notes_on_the_results": {"doubts": ["At 250 °C its product mostly falls back.", "Its saddle is very loose, or another motion's.", "Bonds other than its own changed too, and the energies include that.", "Its product is the whole molecule again, so its energy is no scission's, and its rate is only that of the swap."]}}]}}, "inhibitor_layers": {"Ru(0001)": {"form": "a layer of C₆H₆N from aniline, held by N–Ru and C–Ru bonds (aniline → C₆H₆N* + ½ H₂)", "molecules_in_the_cell": 3, "molecules_per_nm2": 1.9, "height_Å": 2.6, "bonds_to_the_face": {"N–Ru": {"for_each_molecule": 1.0, "mean_Å": 2.14}, "C–Ru": {"for_each_molecule": 4.7, "mean_Å": 2.28}}, "share_of_the_face_hidden_from_above": 0.74, "widest_opening_from_above_Å": 3.6, "widest_opening_with_one_missing_Å": 6.8, "energy_of_adding_the_first_eV": {"r²SCAN+rVV10": -2.85, "rev-vdW-DF2": -2.47, "optB88-vdW": -2.26, "spread": "0.59 eV (21%)"}, "loss_by_H₂O": {"equation": "C₆H₆N* + H₂O → aniline + OH*", "doubts": ["Some of these results are doubtful; see the notes after them."], "top_eV": {"rev-vdW-DF2": -0.77, "optB88-vdW": -0.76}, "note": "In r²SCAN+rVV10 its top is crossed far faster than this, and the rate is set by the escape of what leaves.", "reaction_energy_with_the_by_product_adsorbed_eV": {"rev-vdW-DF2": -0.86, "optB88-vdW": -0.87}, "reaction_energy_with_the_by_product_in_the_gas_eV": {"r²SCAN+rVV10": 2.12, "rev-vdW-DF2": 1.84, "optB88-vdW": 1.59, "spread": "0.53 eV (25%)"}, "the_same_with_the_product_settled_to_a_lower_form_which_the_rates_do_not_use_eV": {"r²SCAN+rVV10": 1.93, "rev-vdW-DF2": 1.71}, "vibrations": "calculated", "notes_on_the_results": {"doubts": ["The layer is crowded, in that its weakest molecule gains 0.5 eV less than a lone one in r²SCAN+rVV10. Any one molecule's loss can relieve that, so a fast loss may only thin the layer."]}}}, "HfO₂": {"form": "a layer of C₆H₆N from aniline, held by N–Hf bonds, in place of some of the face's OH (aniline + OH* → C₆H₆N* + H₂O)", "molecules_in_the_cell": 5, "molecules_per_nm2": 4.2, "height_Å": 4.2, "bonds_to_the_face": {"N–Hf": {"for_each_molecule": 1.6, "mean_Å": 2.26}}, "share_of_the_face_hidden_from_above": 0.95, "widest_opening_from_above_Å": 1.2, "face's_protons_left_in_the_cell": {"O–H": 3}, "energy_of_adding_the_first_eV": {"r²SCAN+rVV10": 0.23, "rev-vdW-DF2": 0.34, "optB88-vdW": 0.24, "HSE06-D3(BJ)": 0.04, "ωB97M-V": 0.19, "spread": "0.30 eV (130%)"}, "loss_by_heat": {"equation": "C₆H₆N* + H* → aniline", "doubts": ["Some of these results are doubtful; see the notes after them."], "top_eV": {"r²SCAN+rVV10": 0.67, "rev-vdW-DF2": 0.63, "optB88-vdW": 0.62, "HSE06-D3(BJ)": 0.66, "ωB97M-V": 0.67, "spread": "0.05 eV (7%)"}, "reaction_energy_with_the_by_product_in_the_gas_eV": {"r²SCAN+rVV10": 1.11, "rev-vdW-DF2": 0.84, "optB88-vdW": 1.06, "HSE06-D3(BJ)": 1.26, "ωB97M-V": 1.13, "spread": "0.42 eV (38%)"}, "vibrations": "calculated and estimated", "log10_rate_per_molecule_per_second": {"r²SCAN+rVV10": [4.8, 6.9], "rev-vdW-DF2": [4.3, 6.7, 8.0], "optB88-vdW": [0.9, 4.2, 6.4], "HSE06-D3(BJ)": [0.2, 3.6, 5.9], "ωB97M-V": [0.3, 3.7, 6.0]}, "notes_on_the_results": {"doubts": ["A stretch of its way has no located saddle, and a higher one may lie there.", "Its top has no imaginary vibration among the atoms that were moved, so it's very flat, or needs more of the face to move.", "The layer is crowded, in that its weakest molecule gains 0.5 eV less than a lone one in r²SCAN+rVV10. Any one molecule's loss can relieve that, so a fast loss may only thin the layer."]}}, "loss_by_H₂O": {"equation": "C₆H₆N* + H₂O → aniline + OH*", "doubts": ["Some of these results are doubtful; see the notes after them."], "top_eV": {"r²SCAN+rVV10": -0.38, "rev-vdW-DF2": -0.27, "optB88-vdW": -0.34, "HSE06-D3(BJ)": -0.22, "ωB97M-V": -0.27, "spread": "0.16 eV (42%)"}, "reaction_energy_with_the_by_product_in_the_gas_eV": {"r²SCAN+rVV10": -0.2, "rev-vdW-DF2": -0.23, "optB88-vdW": -0.03, "HSE06-D3(BJ)": 0.04, "ωB97M-V": -0.04, "spread": "0.27 eV (135%)"}, "vibrations": "calculated", "notes_on_the_results": {"doubts": ["A stretch of its way has no located saddle, and a higher one may lie there.", "One of its bonds parts where no saddle was located, so its saddle is that of another stage.", "The layer is crowded, in that its weakest molecule gains 0.5 eV less than a lone one in r²SCAN+rVV10. Any one molecule's loss can relieve that, so a fast loss may only thin the layer."]}}, "notes_on_the_results": {"doubts": ["At 200 °C, with the inhibitor at 100 Pa and what it gives off at 0.1 Pa, this layer's free energy is about 1.2 eV a cell above that of the clean face, by r²SCAN+rVV10 and a lone molecule's thermal terms. So it would fill only with more of the inhibitor, or less of that gas."]}}}, "precursor_on_a_full_layer": {"Ru(0001)": {"whole_molecule": {"held_by": "bonding of its Hf to an inhibitor's N and hydrogen bonding of its O to an inhibitor's H", "shortest_distances_Å": {"its O to an inhibitor's H": 2.19, "its Hf to an inhibitor's N": 2.41}, "bader_charge_of_the_bound_molecule_e": -0.08, "binding_energy_eV": {"r²SCAN+rVV10": -1.32, "rev-vdW-DF2": -0.92, "optB88-vdW": -1.45, "spread": "0.53 eV (40%)"}, "vibrations": "estimated", "desorption": {"log10_prefactor_per_second_at_250_C": 23.0, "log10_rate_constant_per_second": {"r²SCAN+rVV10": [7.8, 10.7, 12.7], "rev-vdW-DF2": [12.6, "at once", "at once"], "optB88-vdW": [6.3, 9.5, 11.6], "spread": [6.3, null, null]}}}, "fastest_reaction_by_r²SCAN+rVV10_at_250_C": {"equation": "[C₆H₅N]H* + Hf(OtBu)₄ → [C₆H₅N]Hf(OtBu)₃* + tBuOH, where the inhibitor's group is in square brackets", "sort": "an attack at the inhibitor's own N–H", "lengths_at_its_top_Å": {"N–H, parting": 1.35, "H–O, forming": 1.19, "Hf–N, forming": 2.21}, "barrier_eV": {"r²SCAN+rVV10": 0.7, "rev-vdW-DF2": 0.64, "optB88-vdW": 0.69, "spread": "0.06 eV (9%)"}, "top_eV": {"r²SCAN+rVV10": -0.62, "rev-vdW-DF2": -0.28, "optB88-vdW": -0.76, "spread": "0.48 eV (77%)"}, "reaction_energy_with_the_by_product_in_the_gas_eV": {"r²SCAN+rVV10": -0.37, "rev-vdW-DF2": -0.15, "optB88-vdW": -0.45, "spread": "0.30 eV (81%)"}, "desorption_barrier_of_the_by_product_eV": {"r²SCAN+rVV10": 0.8, "rev-vdW-DF2": 0.64, "optB88-vdW": 0.83, "spread": "0.19 eV (24%)"}, "vibrations": "estimated"}, "log10_rate_of_the_fastest_reaction_per_site_per_second": {"r²SCAN+rVV10": [0.8, -0.3], "rev-vdW-DF2": [-1.6, -2.5, -3.1], "optB88-vdW": [3.8, 2.1, 0.8]}, "other_reactions": [{"equation": "Hf(OtBu)₄ → Hf(OtBu)₃* + OtBu*", "r²SCAN+rVV10": {"reaction_energy_eV": -0.98}, "notes_on_the_results": {"doubts": ["At 250 °C its product mostly falls back."]}}, {"equation": "Hf(OtBu)₄ → C₁₆H₃₅HfO₄* + H*, by C–H scission", "r²SCAN+rVV10": {"top_eV": -0.27, "reaction_energy_eV": -0.85}}]}, "HfO₂": {"note": "These take the layer as given, though r²SCAN+rVV10 doesn't show it to stay at 150 or 250 or 350 °C.", "cell": "1.19 nm², with 160 atoms in the slab and its layer, 1×1 k-points and a cutoff of 540 eV", "doubts": ["Some of these results are doubtful; see the notes after them."], "not_searched": ["The clean face's reaction Hf(OtBu)₄ → Hf(OtBu)₃* + OtBu* wasn't searched here."], "whole_molecule": {"held_by": "no bond or hydrogen bond, going by distances", "shortest_distances_Å": {"its Hf to an inhibitor's H": 3.35}, "bader_charge_of_the_bound_molecule_e": 0.0, "binding_energy_eV": {"r²SCAN+rVV10": -1.03, "rev-vdW-DF2": -0.88, "optB88-vdW": -1.42, "HSE06-D3(BJ)": -1.08, "ωB97M-V": -1.2, "spread": "0.54 eV (52%)"}, "vibrations": "estimated", "desorption": {"log10_prefactor_per_second_at_250_C": 20.8, "log10_rate_constant_per_second": {"r²SCAN+rVV10": [9.9, 12.0, "at once"], "rev-vdW-DF2": [11.6, "at once", "at once"], "optB88-vdW": [5.3, 8.3, 10.3], "HSE06-D3(BJ)": [9.2, 11.5], "ωB97M-V": [7.8, 10.3, 12.0]}}}, "fastest_reaction_by_r²SCAN+rVV10_at_250_C": {"equation": "O–H* + Hf(OtBu)₄ → O–Hf(OtBu)₃* + tBuOH", "doubts": ["Some of these results are doubtful; see the notes after them."], "sort": "exchange of its OtBu with the face's O–H", "lengths_at_its_top_Å": {"O–H, parting": 1.24, "H–O, forming": 1.2, "Hf–O, forming": 2.49}, "barrier_eV": {"r²SCAN+rVV10": 2.42, "rev-vdW-DF2": 2.46, "optB88-vdW": 2.28, "HSE06-D3(BJ)": 2.66, "ωB97M-V": 2.37, "spread": "0.38 eV (16%)"}, "top_eV": {"rev-vdW-DF2": 1.57, "optB88-vdW": 0.86, "HSE06-D3(BJ)": 1.58, "ωB97M-V": 1.16}, "reaction_energy_with_the_by_product_in_the_gas_eV": {"r²SCAN+rVV10": 0.98, "rev-vdW-DF2": 0.99, "optB88-vdW": 0.51, "HSE06-D3(BJ)": 0.98, "ωB97M-V": 0.83, "spread": "0.48 eV (49%)"}, "vibrations": "estimated", "log10_prefactor_per_second_at_250_C": 9.6, "notes_on_the_results": {"doubts": ["Its saddle wasn't followed down to the reactants and the products.", "The search drew one of the face's own O atoms 2.8 Å up, and the energies include that. No barrier to that was calculated.", "The search drew one of the face's own O atoms 2.9 Å up in the products, and the energies include that. No barrier to that was calculated.", "Other bonds changed too, or an inhibitor was pushed up, and the energies include that."]}}, "log10_rate_of_the_fastest_reaction_per_site_per_second": {"r²SCAN+rVV10": [-24.1, -20.9, -18.7], "rev-vdW-DF2": [-26.2, -22.6, -20.2], "optB88-vdW": [-17.7, -15.7, -14.4], "HSE06-D3(BJ)": [-26.3, -22.7, -20.2], "ωB97M-V": [-21.3, -18.7, -16.9], "spread": [8.6, 7.0, 5.8]}, "notes_on_the_results": {"doubts": ["The bound precursor comes within 2.4 Å of its periodic image, so its energy includes that contact."]}}}, "precursor_on_a_layer_with_one_molecule_missing": {"HfO₂": {"note": "These take the layer as given, though r²SCAN+rVV10 doesn't show it to stay at 150 or 250 or 350 °C.", "cell": "1.19 nm², with 149 atoms in the slab and its layer, 1×1 k-points and a cutoff of 540 eV", "doubts": ["Some of these results are doubtful; see the notes after them."], "not_searched": ["The clean face's reaction Hf(OtBu)₄ → Hf(OtBu)₃* + OtBu* wasn't searched here."], "whole_molecule": {"held_by": "no bond or hydrogen bond, going by distances", "shortest_distances_Å": {"its H to an inhibitor's C": 2.44}, "height_of_its_Hf_above_the_undisturbed_layer's_highest_heavy_atom_Å": 1.2, "bader_charge_of_the_bound_molecule_e": -0.01, "binding_energy_eV": {"r²SCAN+rVV10": -1.16, "rev-vdW-DF2": -0.9, "optB88-vdW": -1.51, "HSE06-D3(BJ)": -1.2}, "vibrations": "estimated", "desorption": {"log10_prefactor_per_second_at_250_C": 20.8, "log10_rate_constant_per_second": {"r²SCAN+rVV10": [8.4, 10.8, 12.4], "rev-vdW-DF2": [11.4, "at once", "at once"], "optB88-vdW": [4.1, 7.3, 9.5], "HSE06-D3(BJ)": [7.9, 10.4, 12.0], "ωB97M-V": [5.4, 8.4, 10.4], "spread": [7.3, null, null]}}}, "fastest_reaction_by_r²SCAN+rVV10_at_250_C": {"equation": "O–H* + Hf(OtBu)₄ → O–Hf(OtBu)₃* + tBuOH", "doubts": ["Some of these results are doubtful; see the notes after them."], "sort": "exchange of its OtBu with the face's O–H", "lengths_at_its_top_Å": {"O–H, parting": 1.19, "H–O, forming": 1.23, "Hf–O, forming": 2.37}, "barrier_eV": {"r²SCAN+rVV10": 1.59, "rev-vdW-DF2": 1.54, "optB88-vdW": 1.42, "ωB97M-V": 1.62}, "top_eV": {"r²SCAN+rVV10": 0.43, "rev-vdW-DF2": 0.63, "optB88-vdW": -0.09, "HSE06-D3(BJ)": 0.5, "ωB97M-V": 0.22, "spread": "0.72 eV (167%)"}, "reaction_energy_with_the_by_product_in_the_gas_eV": {"r²SCAN+rVV10": 0.84, "rev-vdW-DF2": 0.87, "optB88-vdW": 0.39, "HSE06-D3(BJ)": 0.79, "ωB97M-V": 0.67, "spread": "0.48 eV (57%)"}, "desorption_barrier_of_the_by_product_eV": {"r²SCAN+rVV10": 0.65, "rev-vdW-DF2": 0.44, "optB88-vdW": 0.74, "HSE06-D3(BJ)": 0.52, "ωB97M-V": 0.8, "spread": "0.36 eV (55%)"}, "vibrations": "calculated and estimated", "log10_prefactor_per_second_at_250_C": 10.9, "notes_on_the_results": {"doubts": ["Its saddle wasn't followed down to the reactants and the products.", "The search drew one of the face's own O atoms 2.3 Å up, and the energies include that. No barrier to that was calculated.", "The search drew one of the face's own O atoms 2.4 Å up in the products, and the energies include that. No barrier to that was calculated.", "Other bonds changed too, or an inhibitor was pushed up, and the energies include that."]}}, "log10_rate_of_the_fastest_reaction_per_site_per_second": {"r²SCAN+rVV10": [-11.5, -10.4, -9.8], "rev-vdW-DF2": [-14.0, -12.7, -11.8], "optB88-vdW": [-6.1, -5.4, -5.5], "HSE06-D3(BJ)": [-12.2, -11.2, -10.5], "ωB97M-V": [-9.3, -8.3, -7.9], "spread": [7.9, 7.3, 6.3]}, "other_reactions": [{"equation": "[C₆H₆N]* + Hf(OtBu)₄ → OtBu* + [C₆H₆N]Hf(OtBu)₃, where the inhibitor's group is in square brackets", "doubts": ["Some of these results are doubtful; see the notes after them."], "r²SCAN+rVV10": {"reaction_energy_with_the_by_product_in_the_gas_eV": 0.18}, "notes_on_the_results": {"doubts": ["Its saddle is so flat that the precursor's and the reacting atoms' vibrations show no unstable mode, so it may be only a shoulder.", "Other bonds changed too, or an inhibitor was pushed up, and the energies include that."]}}], "notes_on_the_results": {"doubts": ["The bound precursor comes within 2.5 Å of its periodic image, so its energy includes that contact."]}}}, "comparison": {"about": "These are calculated steps on ideal slabs, and no forecast of whether or where a film grows, even where the methods agree. A rule that we built on such steps called 22 of 50 published cases of selective deposition rightly (44%), where always saying “no selectivity” gets 25. What follows comes from the same states as the rates above. The precursor's uptake is how often an empty site gains it for at least a second. Where the bound molecule stays that long, every collision is assumed to count, less any that a calculated saddle before that state turns back. Otherwise it's the collisions times the chance of its likeliest reaction that leaves its central atom there. It has a range where a product can fall back or carry that atom off, or where the whole molecule, if it ignored its neighbours, would fill most sites but leaves within a second, as the further step that uses that state up takes a second or no time. Where r²SCAN+rVV10 has a by-product leave within that second, its calculated exit is the further step, and gives no range. By our own criterion the inhibitor stays where a lone molecule takes the layer's form within 100 s at 100 Pa, and then can't return to the gas within a second. A form that loses an H to a metal, or an acidic one to a bare metallic nitride's N or a metal's adsorbed O (whose hop to the metal is assumed), stays instead unless it's over 0.2 eV uphill in free energy, with that H adsorbed or gone as H₂ at 0.1 Pa, and always where we lack the H's energy. The layer is then taken to be complete, unless heat removes one of its molecules, or takes one over the top of a scission on a metal (other than a β hydrogen's), within a second, which may only thin it, and the precursor then has no rate. Nor has it where a form that wouldn't last crosses such a top, or loses one of two fragments other than H, sooner than it returns to the gas. Otherwise, where no form stays the surface is taken to be clean, though a few molecules may still break there, and where only another form does, whose layer wasn't calculated, the precursor has no rate. A layer is full by our own cut-off on what a further molecule gains, and a missing molecule's site is as it was before the inhibitor came. Further bonds, cross-links and reactions of a molecule's leftover ligands are left out, and only a few sorts of loss were searched. A form that has given off a by-product is assumed not to return, though on a hydroxylated oxide it might, by taking a neighbouring OH's proton.", "the_inhibitor's_fate": {"Ru(0001)": {"note": "These leave out its decomposition, which has no calculated rate.", "r²SCAN+rVV10": ["stays unless it decomposes", "stays unless it decomposes", "stays unless it decomposes"], "rev-vdW-DF2": ["stays unless it decomposes", "stays unless it decomposes", "stays unless it decomposes"], "optB88-vdW": ["stays unless it decomposes", "stays unless it decomposes", "stays unless it decomposes"]}, "HfO₂": {"r²SCAN+rVV10": ["thins or decomposes", "thins or decomposes", "thins or decomposes"], "rev-vdW-DF2": ["thins or decomposes", "thins or decomposes", "thins or decomposes"], "optB88-vdW": ["thins or decomposes", "thins or decomposes", "thins or decomposes"], "HSE06-D3(BJ)": ["thins or decomposes", "thins or decomposes", "thins or decomposes"], "ωB97M-V": ["reacts too slowly to stay", "thins or decomposes", "thins or decomposes"]}}, "log10_of_the_precursor's_uptake_on_Ru(0001)_over_that_on_HfO₂": {"without the inhibitor": {"r²SCAN+rVV10": [0.0, 0.0, 0.0], "rev-vdW-DF2": [0.0, 0.0, 0.3], "optB88-vdW": [0.0, 0.0, 0.0], "spread": [0.0, 0.0, 0.3]}}, "at_250_C": {"the inhibitor": "By r²SCAN+rVV10, on Ru(0001) the inhibitor stays unless it decomposes, and on HfO₂ it thins or decomposes. On Ru(0001) one more molecule would still lower the free energy, by about 0.2 eV, so a real layer may be denser, and may block better. On Ru(0001) no rate is given for the layer's loss by heat. On HfO₂ heat removes a better-held molecule of the layer in very roughly 10^-5 s (C₆H₆N* + H* → aniline, +1.1 eV). What that leaves can differ from the calculated gap. On HfO₂ H₂O removes a better-held molecule of the layer in very roughly 10^-4 s (C₆H₆N* + H₂O → aniline + OH*, -0.2 eV). What that leaves can differ from the calculated gap.", "without the inhibitor": "By r²SCAN+rVV10, on Ru(0001) the precursor binds by 2.9 eV and stays, and is assumed to be taken up at every collision, which is an upper limit, as any barrier on its way in is left out. On HfO₂ the precursor is taken up by reacting (O–H* + Hf(OtBu)₄ → O–Hf(OtBu)₃* + tBuOH), at about 10^4 s⁻¹. Its calculated uptake is within tenfold on the two by all 3 methods. It's over 1 s⁻¹ on both by all 3 methods."}}, "run_times": {"about": "Measured hours of all the calculations that this pair draws on, most of which other records share. A card is a GPU.", "programs": ["dft", "dft", "PET-MAD-S 1.6.0", "dft-python", "simple-dftd3 1.7"], "r²SCAN+rVV10": {"core_hours": 4271.38}, "rev-vdW-DF2": {"core_hours": 289.76}, "optB88-vdW": {"core_hours": 285.56}, "HSE06-D3(BJ)": {"core_hours": 81.46, "card_hours": 0.36}, "ωB97M-V": {"core_hours": 177.24, "card_hours": 0.97}, "searches, and other runs": {"core_hours": 1006.25, "card_hours": 0.43}}}